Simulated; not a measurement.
{"formula": "Zn4(P2S6)3", "space_group": "C2/m", "property": "point defect", "of": {"defect": "Cl on S's site", "site": ["S", "8j", 0.0842, 0.3498, 0.3419]}, "method": {"name": "HSE06 supercell at one k-point, with the atoms held where r²SCAN+rVV10 left them after a search in PBEsol, and corrected for its size", "program": "VASP 6.6.1, with our DFT code for the band gap and the permittivities, and pydefect 0.10.1 for the correction", "known_error": "Twenty donors' levels were 0.13 eV from measured ones on average, but the eight deeper than 0.1 eV were 0.3 off and the worst 1.2."}, "notes": ["Only the nearest neighbours are listed, so longer bonds may be left out.", "The remaining notes are on the crystal's structure and ground state.", "The gap in r²SCAN+rVV10 is typically 20 to 30% too narrow, by our tests."], "caution": "Some of these results are doubtful; see the notes after them.", "structure": {"cell": {"a": 18.169, "b": 10.608, "c": 6.531, "beta": 95.74}, "sites": [["Zn", "8j", 0.1255, 0.1738, 0.1751], ["P", "4i", 0.0241, 0, 0.8495], ["P", "4i", 0.2805, 0, 0.1228], ["P", "4i", 0.3751, 0, 0.7923], ["S", "4i", 0.0733, 0, 0.3441], ["S", "4i", 0.2583, 0, 0.7954], ["S", "4i", 0.3966, 0, 0.119], ["S", "8j", 0.0804, 0.1621, 0.829], ["S", "8j", 0.0842, 0.3498, 0.3419], ["S", "8j", 0.2474, 0.3383, 0.7469]], "relaxed_in": "r²SCAN+rVV10", "starting_structure": "a measured one from the Crystallography Open Database"}, "values": {"host_band_gap_eV": 2.77, "stable_charges": [1, -1], "further_charges_may_be_stable": true, "transition_levels": [{"charges": "+1/-1", "above_valence_band_eV": 1.61, "below_conduction_band_eV": 1.16}]}, "ground_state": {"method": "r²SCAN+rVV10", "program": "our DFT code", "energy_above_hull_meV_per_atom": 0, "magnetic_order": "none"}, "notes_on_the_results": {"notes": ["Charges from +1 to −1 were calculated, in a supercell of 56 atoms whose images lie 10.6 Å apart. There, at one mean-value k-point, away from Γ, VASP relaxed 13 defect structures with PBEsol, and then, with r²SCAN+rVV10, the best at each charge that the defect held. A relaxation stops, often at its first step in the second functional, once it is predicted to gain under 4 meV more in the first or 8 meV in the second, and that gain is counted. One that runs out of steps may have up to 50 meV left. The size correction (after Kumagai and Oba) uses a static permittivity of 4.8 to 7.5 by axis. Of three sites it is on the one that is lowest at a charge of +1, by 0.39 and 0.61 eV in PBEsol. Its other charges were started only there, and on another site its levels may differ. Of the six sites that S has, only three were calculated.", "VASP then ran HSE06 on three of the defect's structures and on the perfect cell, with the atoms held. Those are the states that were stable in r²SCAN or might become so, and the hybrid hasn't tested any other charge. The valence-band top is the perfect cell's highest level, moved by r²SCAN's step from its k-point to the true top, and the gap of 2.8 eV is HSE06's by our DFT code.", "As the Fermi level rises through the gap, the defect's charge goes from +1 to −1. (+1/−1) lies 1.61 eV above the valence-band top and 1.16 eV below the conduction-band bottom. It takes more than one electron at once, but there the charge 0 lies 0.06 eV higher, so near that a negative U isn't shown.", "Counting from the valence-band top, the study from r²SCAN+rVV10's energies, in the same gap, has (+1/0) at 1.49 eV; (0/−1) at 1.58 eV.", "At a charge of +1, it has 1 P at 2.09 Å and 1 Zn at 2.53 Å, where S had 1 P at 2.00 Å and 1 Zn at 2.32 Å. At a charge of −1, it has 1 Zn at 2.21 Å, where S had 1 P at 2.00 Å and 1 Zn at 2.32 Å (of which 1 P is now 3.01 Å away), and lies 0.9 Å off the site.", "HSE06 often makes so wide a gap too narrow, by a few tenths of an eV or, in the widest, by over 2 eV, so levels may lie further from one edge or both than is given, and one just inside the true gap may be missed."]}, "run_times": {"this_property": ["Our DFT code, r²SCAN single point (28 atoms, 24 k-points): 19 s on 4 vCPUs (AMD EPYC).", "Our DFT code, r²SCAN single point (28 atoms, 64 k-points): 10 s on 16 vCPUs (AMD EPYC).", "Our DFT code, r²SCAN single point with band energies, 4 runs (28 atoms): from 8 s (24 k-points, bands at 11 k-points) to 14 s (24 k-points, bands at 47 k-points) on 16 vCPUs (AMD EPYC), summing to 44 s.", "Our DFT code, HSE06 single point with band energies (28 atoms, 30 k-points, bands at 2 k-points): 5.5 min on 32 vCPUs (AMD EPYC).", "Our DFT code, r²SCAN DFPT Γ-point phonons, permittivity and Born charges with their ground state (28 atoms, 30 k-points, further k-points of its own for the field's response): 2.6 min on 16 vCPUs (AMD EPYC).", "pydefect, finite-size charge corrections, 14 runs: 2 to 4 s each on 4 vCPUs (Intel Xeon), summing to 42 s.", "Its runs, timed or not, include those on the perfect crystal, and the semilocal search for the defect's structures."]}}